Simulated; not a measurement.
{"formula": "MgTi5Mn4", "space_group": "P4/mmm", "property": "magnetic moments under pressure", "method": {"name": "r²SCAN, from cells of slightly less and more volume with the shape and atoms relaxed, at 0 K", "program": "dft", "known_error": "In our tests of r²SCAN on three strongly magnetic metals, the net moment's fall with pressure was within 12% of the measured one in two of them, but three times too small in YFe₂, and in 29 crystals whose d ln m/d ln V was 1 or more, another meta-GGA found no magnetic order in half, and typically differed by a factor of two in the rest."}, "notes": ["The remaining notes are on the crystal's structure and ground state.", "r²SCAN can give a metal moments that are too large, or that the real one lacks, and can choose the wrong order."], "caution": "The crystal's structure or ground state is in some doubt; see the notes after the results.", "values": {"log_moment_slope_with_log_volume": 5.3, "hydrostatic_bulk_modulus_GPa": 89.3}, "structure": {"cell": {"a": 3.015, "c": 16.252}, "sites": [["Mg", "1a", 0, 0, 0], ["Ti", "1d", 0.5, 0.5, 0.5], ["Ti", "2h", 0.5, 0.5, 0.1365], ["Ti", "2h", 0.5, 0.5, 0.3103], ["Mn", "2g", 0, 0, 0.2168], ["Mn", "2g", 0, 0, 0.4075]], "relaxed_in": "r²SCAN", "starting_structure": "a calculated one from the Alexandria database"}, "ground_state": {"method": "r²SCAN", "program": "dft", "energy_above_hull_meV_per_atom": 28, "magnetic_order": "ferrimagnetic", "kind_of_order_is_decided_in_this_method": false}, "notes_on_the_results": {"notes": ["With 2% less and more volume (steps of 0.02 in ln V), and the shape and atoms relaxed, in the same magnetic order, the pressure changes by +1.91 and −1.66 GPa, which is a bulk modulus of 89.3 GPa. Each 1% of volume changes a by 0.29% and c by 0.43%.", "The integral of the spin density's size, which is 0.91 μB per atom, changes by −10.28% when squeezed and by +10.91% when stretched, so d ln m/d ln V is 5.30. The net moment changes by −0.148 and +0.164 μB per formula unit.", "The remaining notes are on the crystal's structure and ground state.", "The magnetic order is undecided, since the lowest states are too close to rank with confidence."]}, "run_times": {"this_property": ["r²SCAN relaxation in a fixed cell, 7 runs (10 atoms, 576 k-points, spin-polarised): from 18 s (2 steps) to 46 s (4 steps) on 16 vCPUs (AMD EPYC), summing to 3.7 min."]}}